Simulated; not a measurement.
{"formula": "Hf2VIn", "space_group": "P4/mmm", "property": "relaxed structure and formation energy", "method": {"name": "r²SCAN", "program": "dft", "known_error": "On magnetic metals in our tests, it missed measured formation enthalpies by 0.08 eV per atom and volumes by 2% on average. Its competing phases and elements may have used any of our builds. Put on one zero, their energies agreed within 0.13 meV per atom in nine of ten, but about one magnetic run in fifty ended in another state."}, "notes": ["A learned potential took the relaxation's first steps, and DFT finished it. No distortion of lower symmetry was looked for, except any that an order of spins or orbitals brings, so the crystal may be unstable against one.", "The values with spin–orbit coupling rest on a further run, with no atom moved and the spins started along c. All the others leave it out.", "The hull is built from a list of measured and predicted phases of these elements, in the same method. Most of those were relaxed by a learned potential and then loosely by DFT, which in a few left the potential's cell as it was.", "In our tests the cohesive energies of 22 transition metals missed by 0.4 eV per atom on average, and a compound carries its elements' errors in proportion.", "The states at the Fermi level are averaged over about 0.1 eV.", "The formation energy is relative to hcp Hf, bcc V and tetragonal In.", "Our list of phases has no other structure of this formula, so none was compared.", "r²SCAN can give a metal moments that are too large, or that the real one lacks, and can choose the wrong order."], "values": {"formation_energy_eV_per_atom": -0.171, "energy_above_hull_meV_per_atom": 0, "cohesive_energy_eV_per_atom": 5.12, "band_gap_eV": 0.0, "states_at_fermi_level_per_eV_per_atom": 0.5, "unenhanced_sommerfeld_coefficient_mJ_per_K2_per_mol_of_atoms": 1.17, "density_g_per_cm3": 10.86, "volume_Å3_per_atom": 19.97, "magnetic_order": "ferromagnetic", "kind_of_order_is_decided_in_this_method": true, "net_moment_μB_per_formula_unit": 1.69, "formation_energy_with_spin_orbit_eV_per_atom": -0.176, "band_gap_with_spin_orbit_eV": 0.0, "states_at_fermi_level_with_spin_orbit_per_eV_per_atom": 0.51, "dimensions_of_bonding": 3, "is_polar": false, "nearest_neighbours_Å": {"Hf–V": 2.88, "Hf–In": 3.05}, "neighbours": {"Hf": "4 V at 2.88 Å, 4 In at 3.05 Å and 6 Hf (1 at 3.12, 4 at 3.42 and 1 at 3.72 Å)", "V": "8 Hf at 2.88 Å, 4 V at 3.42 Å and 2 In at 3.42 Å", "In": "8 Hf at 3.05 Å, 4 In at 3.42 Å and 2 V at 3.42 Å"}, "lowest_mixture_of_other_formulas": [{"formula": "Hf2In", "space_group": "I4/mmm", "share_of_atoms": 0.75, "formation_energy_eV_per_atom": -0.22, "structure_is_by_analogy": true}, {"formula": "V", "share_of_atoms": 0.25}], "energy_above_that_mixture_meV_per_atom": -6}, "structure": {"cell": {"a": 3.417, "c": 6.844}, "sites": [["Hf", "2g", 0, 0, 0.2282], ["V", "1c", 0.5, 0.5, 0], ["In", "1d", 0.5, 0.5, 0.5]], "relaxed_in": "r²SCAN", "before_relaxation": {"source": "a calculated one from the Alexandria database", "space_group": "P4/mmm", "cell": {"a": 3.388, "c": 6.947}, "sites": [["Hf", "2g", 0, 0, 0.2196], ["V", "1c", 0.5, 0.5, 0], ["In", "1d", 0.5, 0.5, 0.5]]}}, "run_times": {"relaxation_and_ground_state": ["The learned potential PET-OMat, first guess at the structure, which DFT may not use (4 atoms): 9 s on 4 vCPUs (Intel Xeon).", "r²SCAN single point, 12 runs: from 9 s (4 atoms, 400 k-points, spin-polarised, light settings) to 36 s (16 atoms, 100 k-points, spin-polarised, light settings) on 4 vCPUs (Intel Xeon), summing to 3.8 min.", "r²SCAN single point, 4 runs (spin-polarised): from 17 s (16 atoms, 128 k-points, light settings) to 96 s (16 atoms, 1,024 k-points) on 16 vCPUs, summing to 3.4 min.", "r²SCAN relaxation (4 atoms, 486 k-points, spin-polarised, 5 steps): 27 s on 4 vCPUs (Intel Xeon).", "r²SCAN relaxation, 5 runs (spin-polarised): from 8 s (8 atoms, 256 k-points, 5 steps) to 1.8 min (16 atoms, 1,024 k-points, 4 steps) on 16 vCPUs, summing to 3.2 min.", "r²SCAN single point with band energies (4 atoms, 4,096 k-points, bands at 256 k-points, spin-polarised): 10 s on 16 vCPUs (AMD EPYC).", "r²SCAN single point with density of states (4 atoms, 1,728 k-points, spin-polarised): 42 s on 4 vCPUs (Intel Xeon).", "r²SCAN+SOC single point with density of states (4 atoms, 1,728 k-points): 41 s on 16 vCPUs (Intel Xeon).", "Together these used 2.3 vCPU-hours."]}}